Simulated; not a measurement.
{"formula": "RbFeScF6", "space_group": "C2", "property": "refractive index and optical absorption", "method": {"name": "r²SCAN+U by independent particles, moved to HSE06's gap, without excitons, local fields, phonons or spin–orbit coupling", "program": "dft", "known_error": "We have no test on magnets, and in our tests on 54 other crystals with direct gaps over 1.2 eV, it missed the refractive index measured below the gap by 3% on average."}, "notes": ["In a magnet one shift for all transitions is crude, and those within an ion's own shell, which colour many such crystals, are missing.", "The onsets share the error of HSE06's gap. In our tests on 44 magnetic insulators of 3d metals, HSE06 missed the measured gap, mostly an edge of absorption, by 0.7 eV on average, and was usually too wide.", "The remaining notes are on the crystal's structure and ground state.", "In our tests on five chlorides and bromides, the gap in r²SCAN with a U was up to 1.5 eV too narrow. We have tested no fluoride, whose gap may be several eV too narrow.", "r²SCAN+U can choose the wrong magnetic order, or give one to a crystal that really has none.", "With a U, an order of the d orbitals can distort a crystal far more than it really does."], "caution": "Some of these results are doubtful; see the notes after them.", "structure": {"cell": {"a": 5.506, "b": 9.675, "c": 5.957, "beta": 90.02}, "sites": [["Rb", "2a", 0, 0, 0], ["Fe", "2b", 0, 0.3344, 0.5], ["Sc", "2b", 0, 0.6669, 0.5], ["F", "4c", 0.1136, 0.5027, 0.3143], ["F", "4c", 0.181, 0.8029, 0.3078], ["F", "4c", 0.1903, 0.1868, 0.3188]], "relaxed_in": "r²SCAN+U (U = 2.5 eV on Fe)", "starting_structure": "a calculated one from the Alexandria database"}, "values": {"refractive_index_at_long_wavelengths": 1.43, "electronic_permittivity": 2.05, "refractive_index_at_589_nm": 1.44, "refractive_index_at_589_nm_by_polarisation": {"nearly perpendicular to the ab plane": 1.43, "along b": 1.45, "at 7° from a": 1.45}, "birefringence_at_long_wavelengths": 0.017, "birefringence_at_589_nm": 0.018, "abbe_number": 69, "onset_of_direct_absorption_at_1_per_μm_eV": 4.64, "onset_above_band_gap_eV": 0.51, "onset_of_direct_absorption_at_10_per_μm_eV": 8.5, "direct_absorption_at_589_nm_per_μm": 0, "efficiency_of_an_ideal_solar_cell_0.5_μm_thick_by_direct_absorption_percent": 0.0}, "ground_state": {"method": "r²SCAN+U", "program": "dft", "energy_above_hull_meV_per_atom": 46, "magnetic_order": "ferromagnetic", "kind_of_order_is_decided_in_this_method": false}, "notes_on_the_results": {"notes": ["Every transition is moved up by 0.74 eV, which makes the least direct gap 4.20 eV, as in HSE06. The band gap in HSE06 is 4.13 eV, and without a phonon or the flip of a spin nothing is absorbed between the two.", "The transition across r²SCAN+U's least direct gap, at Γ, is forbidden or nearly so: its Kane energy 2|p|²/m is under 0.01 eV. No transition at that point up to 3.0 eV higher has a mean Kane energy of 1 eV.", "Direct absorption that is under 1 per μm, but can still matter in a thick piece, begins at the least direct gap of 4.20 eV.", "Some polarisation reaches 1 per μm at 4.60 eV, but from 4.82 to 6.44 eV none does, and only at 6.65 eV do they all. The first polarisation lies along b and the last at 11° from c, 90° apart. In between, the strongest absorption falls back to 0.02 per μm, at 5.34 eV.", "Up to 11 eV, the mean ε₂, smoothed by 0.1 eV, has peaks of 0.19 at 6.7 eV and 2.2 at 9.2 eV.", "A weaker band lies below the main absorption, and the onset at 1 per μm may be either's.", "The remaining notes are on the crystal's structure and ground state.", "The crystal's relaxation began in space group P312 with 9 atoms in the primitive cell, and didn't keep that symmetry.", "The magnetic order is undecided, since the lowest states are too close to rank with confidence."]}, "run_times": {"this_property": ["HSE06 single point with band energies (9 atoms, 36 k-points, bands at 5 k-points, spin-polarised): 62 s on 16 vCPUs (Intel Xeon).", "r²SCAN+U single point with independent-particle optics (9 atoms, 240 k-points, 120-point k-mesh for the optics, 84 bands, k·p interpolation between the k-points, spin-polarised): 58 s on 16 vCPUs (Intel Xeon).", "r²SCAN+U single point with independent-particle optics (9 atoms, 240 k-points, 1 k-point for the optics, 27 empty bands, spin-polarised): 64 s on 16 vCPUs (Intel Xeon).", "Together these used 49 vCPU-minutes."]}}